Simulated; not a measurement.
{"title": "On β-ZrF₄(-111), one Zr atom takes 1 py", "sort": "ligand addition", "process": "A model of a step in thermal atomic layer etching. Materials and reagents are varied systematically, so this pair needn't be a known or workable etch.", "surface": "β-ZrF₄(-111). The reacting atom is one of the top Zr atoms, chosen for its low coordination. It starts with 6 F as neighbours, of which 1 F is terminal.", "notation": "Each energy is that of its equation's right side less the left, so it's negative where energy is released. What isn't in square brackets is a gas. py is pyridine.", "series": [{"series": "On fluorides and fluorinated surfaces, a metal atom takes 1 py", "what_changes": "the surface", "here": "β-ZrF₄(-111)"}, {"series": "On surfaces of ZrF₄, a metal atom takes 1 py", "what_changes": "the face or the site", "here": "β-ZrF₄(-111)"}, {"series": "On β-ZrF₄(-111), one Zr atom takes 1 of a neutral base", "what_changes": "the ligand", "here": "py"}, {"series": "On β-ZrF₄(-111), one Zr atom takes one py after another", "what_changes": "their number", "here": 1}], "method": {"slab": "The slab was cut from the crystal, at r²SCAN+rVV10's lattice, as a stoichiometric and nonpolar one whose ending the learned potential PET-MAD chose. Both its sides were relaxed in r²SCAN+rVV10 before its lowest atoms were held. For this record DFT relaxed all but the 40 held atoms of the slab's 135 (Zr₂₇F₁₀₈), in a periodic cell of 12.59 by 15.35 Å at 112° (1.80 nm²) that is 30 Å high.", "dft": "Plane-wave PAW DFT in our DFT code, with a cutoff of 570 eV (around which the plane waves fade out), the Γ point alone, Gaussian smearing of 0.02 eV and a dipole correction. Each gas is one molecule in a box, at the same cutoff. Structures were converged on r²SCAN+rVV10's own forces, to 0.03 eV/Å unless a doubt says otherwise, by our optimiser, in which a learned potential only chooses the next point. Each energy is then a single point with a search for lower electronic states, magnetic ones included. The values in HSE06-D3(BJ), rev-vdW-DF2, RPBE and ωB97M-V are such single points on r²SCAN+rVV10's structures, and not those methods' own minima or saddles. RPBE has no dispersion term, so can put a state that dispersion binds, as it does a large adsorbed molecule, far too high.", "search": "Each changed surface was searched with the potential PET-MAD-S 1.6, learned from r²SCAN without spin, with D3(BJ) added, in 144 to 480 relaxations from random starts, short hot dynamics, ligands placed anew and hops of anions. Only forms in which every ligand is whole and bonded to the reacting atom, and no other metal atom has moved by over 1.6 Å, were counted. Those counts include a deeper search, from new starts and with more moves of anions, for the surface without its Zr atom and 4 F. The vacancy was also searched without the limit on moves, which gained 0.1 eV at most. Molecules' shapes and spins were searched with the learned potential OrbMol-v2. DFT relaxed the lowest one or few of each, and its own lowest is given. A lower form may exist.", "crystal": "The bulk crystal is ZrF₄ in the space group C2/c, relaxed in r²SCAN+rVV10, with a 3×3×4 mesh of k-points."}, "known_errors": ["This sort of step hasn't been checked against measurements on surfaces.", "A search with twice the effort and another seed led DFT to a form of one of the changed surfaces over 0.1 eV lower in 11 of 46 repeated cases (by up to 1.33 eV). Those repeats were made without any deeper search. On halides, slabs with 1.5 to 2.1 times the atoms changed 12 cases' energies by 0.076 eV on average (2.1% of their mean size), and by at most 0.22. VASP, on the same structures and where it found the same total moments, changed 26 cases' energies by 0.035 eV on average (1.3% of their mean size), and by at most 0.18. A finer k-mesh changed 24 cases' energies by 0.007 eV on average (0.2% of their mean size), and by at most 0.08.", "With two or more ligands on the atom, one search alone can miss a far lower form. ", "Molecules and crystals passed our check of the changes between like cases, against measured or tabulated enthalpies, which include the vibrations that these energies lack. r²SCAN+rVV10's mean errors, with their shares of the enthalpies' mean size, were 0.17 eV (5%) for 19 sublimations of halides, 0.10 eV (9%) for 13 gaseous dimers and adducts, 0.31 eV (33%) for 9 gas reactions that each exchange two to four F for Cl (half of it from InF₃ alone) and 0.33 eV (35%) for 4 reactions that form gaseous acetylacetonates. In the first two groups its values mostly lie above the enthalpies. On r²SCAN+rVV10's structures the four shares were 4, 8, 50 and 52% in HSE06-D3(BJ); 11, 10, 39 and 46% in rev-vdW-DF2; 43, 42, 41 and 53% in RPBE; 4, 5, 35 and 24% in ωB97M-V.", "Energies are electronic ones, extrapolated to no smearing, with no zero-point, thermal or entropy terms and no spin–orbit coupling. They hold for this slab and coverage, and the slab's size wasn't varied for this case.", "These are differences between minima. No barrier was calculated, nor any decomposition of the ligands, and each gas is the one written molecule, though some would condense or form larger ones."], "values": [{"quantity": "energy to take up the last ligand", "definition": "[the starting surface] + pyridine → [the surface with 1 py on its Zr atom]", "eV": {"r²SCAN+rVV10": -1.3, "HSE06-D3(BJ)": -1.23, "rev-vdW-DF2": -1.12, "RPBE": -0.34, "ωB97M-V": -1.26}, "agreement": "The 4 methods with dispersion agree on the sign, and span 0.18 eV, or 14% of r²SCAN+rVV10's value. RPBE, without dispersion, has the same sign as r²SCAN+rVV10."}, {"quantity": "energy for the atom to leave with its ligands", "definition": "[the surface with 1 py on its Zr atom] → [the surface without its Zr atom and 4 F] + ZrF₄(py)", "eV": {"r²SCAN+rVV10": 2.91, "HSE06-D3(BJ)": 2.58, "rev-vdW-DF2": 2.14, "RPBE": 0.22, "ωB97M-V": 2.88}, "agreement": "The 4 methods with dispersion agree on the sign, and span 0.77 eV, or 26% of r²SCAN+rVV10's value. RPBE, without dispersion, has the same sign as r²SCAN+rVV10."}, {"quantity": "energy for the atom to leave as its plain halide", "definition": "[the starting surface] → [the surface without its Zr atom and 4 F] + ZrF₄", "eV": {"r²SCAN+rVV10": 2.75, "HSE06-D3(BJ)": 2.41, "rev-vdW-DF2": 2.02, "RPBE": 0.52, "ωB97M-V": 2.74}, "agreement": "The 4 methods with dispersion agree on the sign, and span 0.73 eV, or 27% of r²SCAN+rVV10's value. RPBE, without dispersion, has the same sign as r²SCAN+rVV10."}, {"quantity": "energy of the whole removal from this site", "definition": "[the starting surface] + pyridine → [the surface without its Zr atom and 4 F] + ZrF₄(py)", "eV": {"r²SCAN+rVV10": 1.61, "HSE06-D3(BJ)": 1.35, "rev-vdW-DF2": 1.02, "RPBE": -0.12, "ωB97M-V": 1.62}, "agreement": "The 4 methods with dispersion agree on the sign, and span 0.60 eV, or 37% of r²SCAN+rVV10's value. RPBE, without dispersion, has the opposite sign to r²SCAN+rVV10."}, {"quantity": "energy of the whole removal from the bulk crystal", "definition": "[one Zr atom's share of the bulk crystal] + pyridine → ZrF₄(py)", "eV": {"r²SCAN+rVV10": 1.46, "HSE06-D3(BJ)": 1.22, "rev-vdW-DF2": 0.89, "RPBE": -0.27, "ωB97M-V": 1.5}, "agreement": "The 4 methods with dispersion agree on the sign, and span 0.61 eV, or 42% of r²SCAN+rVV10's value. RPBE, without dispersion, has the opposite sign to r²SCAN+rVV10."}], "notes": ["In the search for the surface with 1 py on its Zr atom, the learned potential met a form 0.21 eV below its own lowest, in which a ligand was no longer bonded to the reacting atom, and which DFT didn't calculate. That form was passed over, so the state may be metastable."], "states": {"about": "All of these are r²SCAN+rVV10's, unless a key names another method. An atom's number is its place in the cell, and a bonded neighbour is any atom within about 1.3 times the sum of the covalent radii. A slab's gap and edges are those of the whole thin slab at its k-points, surface states and underside included, so they aren't the material's own. Where a molecule has no bound empty level, its LUMO is a state of its box. The dipole is the whole cell's, and is positive where its positive end is on top. Numbers differ from state to state. Positions are those of the reacting atom, its ligands and their bonded neighbours, or of the atoms around a vacancy, with the vacuum along +z.", "each": [{"state": "the starting surface", "formula": "Zr₂₇F₁₀₈", "bonded_neighbours_Å": {"Zr17": "F112 1.88, F49 1.99, F70 2.06, F61 2.09, F73 2.10, F77 2.11"}, "bonds_that_tie_it_to_the_surface_Å": {"Zr17": [1.99, 2.06, 2.09, 2.1, 2.11]}, "bader_charges_e": {"Zr17": 2.89}, "gap_eV": {"r²SCAN+rVV10": 5.53, "HSE06-D3(BJ)": 7.02}, "band_edges_from_the_vacuum_eV": {"r²SCAN+rVV10": {"highest_filled": -10.1, "lowest_empty": -4.57}, "HSE06-D3(BJ)": {"highest_filled": -11.23, "lowest_empty": -4.21}}, "dipole_e_Å": 0.5, "positions_Å": "Zr17 1.14 2.70 14.74; F49 -0.49 1.56 14.67; F61 -0.09 4.36 14.44; F70 2.49 1.14 14.52; F73 2.74 4.02 14.41; F77 0.91 2.79 12.64; F112 1.22 2.90 16.60"}, {"state": "the surface with 1 py on its Zr atom", "formula": "Zr₂₇C₅H₅NF₁₀₈", "other_starts_relaxed_by_dft_lie_higher_by_eV": [0.01, 0.01, 0.11], "bonded_neighbours_Å": {"Zr17": "F112 1.89, F49 2.06, F70 2.09, F77 2.13, F73 2.17, F61 2.17, N136 2.38"}, "bonds_that_tie_it_to_the_surface_Å": {"Zr17": [2.06, 2.09, 2.13, 2.17, 2.17]}, "ligands'_bonds_to_metal_atoms_Å": ["py: N136–Zr17 2.38"], "rise_from_its_starting_place_Å": 0.13, "bader_charges_e": {"Zr17": 2.86, "N136": -1.34, "sum over the ligands": 0.16}, "gap_eV": {"r²SCAN+rVV10": 3.9, "HSE06-D3(BJ)": 4.69}, "band_edges_from_the_vacuum_eV": {"r²SCAN+rVV10": {"highest_filled": -7.56, "lowest_empty": -3.66}, "HSE06-D3(BJ)": {"highest_filled": -7.99, "lowest_empty": -3.29}}, "dipole_e_Å": 1.41, "positions_Å": "Zr17 1.09 2.62 14.87; F49 -0.70 1.64 14.63; F61 -0.17 4.32 14.37; F70 2.57 1.19 14.49; F73 2.75 3.92 14.37; F77 0.86 2.68 12.75; F112 1.14 3.65 16.46; N136 0.88 1.02 16.63; C137 1.61 -0.08 16.84; C138 1.29 -1.01 17.82; C139 0.16 -0.80 18.59; C140 -0.59 0.34 18.38; C141 -0.20 1.23 17.40; H142 2.46 -0.24 16.20; H143 1.91 -1.89 17.93; H144 -0.13 -1.52 19.35; H145 -1.48 0.55 18.96; H146 -0.78 2.12 17.20"}, {"state": "pyridine", "formula": "C₅H₅N", "bader_charges_e": {"N1": -1.24}}, {"state": "the surface without its Zr atom and 4 F", "formula": "Zr₂₆F₁₀₄", "other_starts_relaxed_by_dft_lie_higher_by_eV": [0.15, 0.15, 0.18, 0.33], "bonded_neighbours_Å": {"F58": "Zr11 1.89", "F73": "Zr9 2.07, Zr12 2.27", "F67": "Zr14 1.88", "F107": "Zr10 1.88", "Zr11": "F58 1.89, F71 2.02, F105 2.02, F70 2.05, F44 2.08, F59 2.09", "Zr10": "F107 1.88, F55 2.07, F75 2.08, F56 2.09, F57 2.11, F52 2.13, F110 2.28", "Zr5": "F113 1.87, F95 1.99, F102 2.05, F40 2.07, F38 2.07, F94 2.14", "Zr12": "8 F at 2.07 to 2.27"}, "gap_eV": {"r²SCAN+rVV10": 5.57, "HSE06-D3(BJ)": 7.06}, "dipole_e_Å": 0.59, "positions_Å": "Zr5 -2.68 0.66 13.76; Zr10 4.08 5.87 13.94; Zr11 -1.80 5.21 13.11; Zr12 3.36 3.15 10.77; F58 -1.34 3.99 14.48; F67 3.82 1.12 14.95; F73 1.38 3.25 11.87; F107 3.25 5.22 15.50"}, {"state": "ZrF₄(py)", "formula": "ZrC₅H₅NF₄", "bonded_neighbours_Å": {"Zr1": "F2 1.91, F4 1.92, F3 1.93, F5 1.93, N6 2.44"}, "bader_charges_e": {"Zr1": 2.76, "F2": -0.71, "F3": -0.72, "F4": -0.71, "F5": -0.72, "N6": -1.34}, "homo_lumo_gap_eV": {"r²SCAN+rVV10": 4.95, "HSE06-D3(BJ)": 5.73}, "positions_Å": "Zr1 10.26 7.62 7.49; F2 8.99 8.50 6.35; F3 11.66 8.75 8.16; F4 11.28 6.62 6.21; F5 9.56 6.15 8.51; N6 9.06 8.83 9.24; C7 7.98 8.29 9.82; C8 7.20 8.99 10.73; C9 7.56 10.29 11.06; C10 8.68 10.84 10.46; C11 9.40 10.08 9.56; H12 7.75 7.27 9.55; H13 6.34 8.51 11.18; H14 6.97 10.86 11.77; H15 9.00 11.85 10.69; H16 10.29 10.46 9.08"}, {"state": "ZrF₄", "formula": "ZrF₄", "bonded_neighbours_Å": {"Zr1": "F5 1.90, F3 1.90, F2 1.90, F4 1.90"}, "bader_charges_e": {"Zr1": 2.75, "F5": -0.69}}]}, "run_times": ["r²SCAN+rVV10 relaxation in our DFT code, with the learned potential PET-MAD choosing the steps, 15 runs (130 to 146 atoms): 48 to 638 s each on 16 vCPUs (AMD EPYC, Intel Xeon).", "r²SCAN+rVV10 single point in our DFT code, with a search for lower electronic states, 15 runs (130 to 146 atoms): 89 to 667 s each on 16 vCPUs (AMD EPYC, Intel Xeon).", "search for low forms with the learned potential PET-MAD and D3(BJ), 5 runs (130 to 146 atoms): 2,089 to 2,965 s each on 16 vCPUs (AMD EPYC, Intel Xeon).", "search for low forms with the learned potential PET-MAD and D3(BJ) (135 atoms): 2,997 s on 32 vCPUs (AMD EPYC).", "rev-vdW-DF2 single point in our DFT code, with a search for lower electronic states, 4 runs (130 to 146 atoms): 48 to 178 s each on 16 vCPUs (AMD EPYC, Intel Xeon).", "RPBE single point in our DFT code, with a search for lower electronic states, 4 runs (130 to 146 atoms): 39 to 213 s each on 16 vCPUs (AMD EPYC, Intel Xeon).", "HSE06-D3(BJ) single point in our DFT code, with a search for lower electronic states, 3 runs (130 to 135 atoms): 20 to 23 s each on one H200.", "ωB97M-V single point in our DFT code, with a search for lower electronic states, 2 runs (135 to 146 atoms): 58 to 75 s each on one H100.", "HSE06-D3(BJ) single point in our DFT code, with a search for lower electronic states (146 atoms): 24 s on one H100.", "search for a molecule's low forms with the learned potential OrbMol-v2, 3 runs (5 to 16 atoms): 13 to 56 s each on 8 vCPUs (AMD EPYC, Intel Xeon).", "r²SCAN+rVV10 relaxation of a molecule in our DFT code, with the learned potential OrbMol-v2 choosing the steps, 3 runs (5 to 16 atoms): 17 to 208 s each on 16 vCPUs (AMD EPYC).", "r²SCAN+rVV10 single point of a molecule in our DFT code, with a search for lower electronic states, 2 runs (5 to 11 atoms): 44 to 74 s each on 8 vCPUs (AMD EPYC).", "rev-vdW-DF2 single point of a molecule in our DFT code, with a search for lower electronic states, 2 runs (5 to 11 atoms): 20 to 30 s each on 8 vCPUs (AMD EPYC).", "RPBE single point of a molecule in our DFT code, with a search for lower electronic states, 2 runs (5 to 11 atoms): 12 to 16 s each on 8 vCPUs (AMD EPYC).", "HSE06-D3(BJ) single point of a molecule in our DFT code, with a search for lower electronic states (11 atoms): 37 s on 8 vCPUs (AMD EPYC).", "ωB97M-V single point of a molecule in our DFT code, with a search for lower electronic states (11 atoms): 92 s on 8 vCPUs (AMD EPYC).", "ωB97M-V single point in our DFT code, with a search for lower electronic states, 2 runs (130 atoms): 57 to 63 s each on one H200.", "r²SCAN+rVV10 single point of a molecule in our DFT code, with a search for lower electronic states (16 atoms): 63 s on 16 vCPUs (AMD EPYC).", "rev-vdW-DF2 single point of a molecule in our DFT code, with a search for lower electronic states (16 atoms): 104 s on 16 vCPUs (Intel Xeon).", "RPBE single point of a molecule in our DFT code, with a search for lower electronic states (16 atoms): 31 s on 16 vCPUs (Intel Xeon).", "HSE06-D3(BJ) single point of a molecule in our DFT code, with a search for lower electronic states (16 atoms): 50 s on 16 vCPUs (AMD EPYC).", "ωB97M-V single point of a molecule in our DFT code, with a search for lower electronic states (16 atoms): 331 s on 16 vCPUs (Intel Xeon).", "HSE06-D3(BJ) single point of a molecule in our DFT code, with a search for lower electronic states (5 atoms): 12 s on one H200.", "ωB97M-V single point of a molecule in our DFT code, with a search for lower electronic states (5 atoms): 14 s on one H200.", "r²SCAN+rVV10 single point of the bulk crystal in our DFT code, with a search for lower electronic states (30 atoms): 18 s on 16 vCPUs (AMD EPYC).", "rev-vdW-DF2 single point of the bulk crystal in our DFT code, with a search for lower electronic states (30 atoms): 11 s on 16 vCPUs (AMD EPYC).", "RPBE single point of the bulk crystal in our DFT code, with a search for lower electronic states (30 atoms): 10 s on 16 vCPUs (AMD EPYC).", "HSE06-D3(BJ) single point of the bulk crystal in our DFT code, with a search for lower electronic states (30 atoms): 23 s on one H200.", "ωB97M-V single point of the bulk crystal in our DFT code, with a search for lower electronic states (30 atoms): 36 s on one H200."]}